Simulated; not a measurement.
{"formula": "Fe2Ge3", "space_group": "R-3c", "property": "plasma frequency and Fermi velocity", "method": {"name": "r²SCAN", "program": "The DFT code and BoltzTraP2 26.3.1", "known_error": "In our tests on 28 metals, its plasma frequencies missed the measured ones by 13% in the median and were mostly too high, most of all in the magnets Fe and FeSn, at 1.7 and 2.6 times the measured."}, "notes": ["BoltzTraP2 interpolated the bands from 423 irreducible k-points. The sums over the Fermi surface are at 300 K, without spin–orbit coupling. The plasma frequency is Drude's, unscreened. All electrons are taken to have one mean free path λ, which isn't calculated. Correlations that make electrons heavier are left out.", "These are the figures of the magnetic order that is given, and can change much with that order.", "The remaining notes are on the crystal's structure and ground state.", "r²SCAN puts the magnetic metals Cr, Fe and Co too low in energy beside many of their compounds, so one that has been made can seem unstable, most of all where that element is among its competing phases.", "r²SCAN can give a metal moments that are too large, or that the real one lacks, and can choose the wrong order."], "caution": "The crystal's structure or ground state is in some doubt; see the notes after the results.", "structure": {"cell": {"a": 5.466, "c": 18.036}, "sites": [["Fe", "12c", 0, 0, 0.1696], ["Ge", "18e", 0.3549, 0, 0.25]], "relaxed_in": "r²SCAN", "starting_structure": "a calculated one from the Open Quantum Materials Database"}, "values": {"plasma_frequency_eV": 1.83, "rms_fermi_velocity_1e5_m_per_s": 1.55, "resistivity_times_mean_free_path_1e-16_ohm_m2": 30.5, "lowest_plasma_frequency_eV": 1.5, "highest_plasma_frequency_eV": 1.98, "resistivity_times_mean_free_path_along_best_axis_1e-16_ohm_m2": 23.7, "resistivity_times_mean_free_path_along_worst_axis_1e-16_ohm_m2": 70.4}, "ground_state": {"method": "r²SCAN", "program": "dft", "energy_above_hull_meV_per_atom": 243, "magnetic_order": "antiferromagnetic"}, "notes_on_the_results": {"notes": ["The plasma frequency is 1.98 eV in the ab plane and 1.50 along c, with a root mean square of 1.83. On their own k-mesh, these sums have 0.83 states per eV and atom at the Fermi level.", "The resistivity times λ is 23.7 × 10⁻¹⁶ Ω m² in the ab plane and 70.4 along c, with a harmonic mean of 30.5.", "The remaining notes are on the crystal's structure and ground state.", "Another structure of this formula, one built by analogy with a form of Ru₂Ge₃, in space group Pcca, lies 99 meV per atom below the crystal."]}, "run_times": {"this_property": ["r²SCAN single point with band energies, 5 runs (10 atoms, 675 k-points, spin-polarised): from 29 s (bands at 72 k-points) to 55 s (bands at 320 k-points) on 16 vCPUs (AMD EPYC), summing to 3.6 min.", "BoltzTraP2, band interpolation and Boltzmann transport, 3 runs (10 atoms, 10 bands): from 5 s (165 irreducible k-points) to 6 s (423 irreducible k-points) on 4 vCPUs (AMD EPYC), summing to 17 s.", "Together these used 58 vCPU-minutes."]}}